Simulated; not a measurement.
{"formula": "Y3IrPt2Sn3", "space_group": "P-62m", "property": "electron–phonon coupling and superconductivity", "method": {"name": "Harmonic phonons and their coupling to the electrons by linear response in r²SCAN, without spin–orbit coupling, and then the isotropic Eliashberg equations, with an assumed μ* of 0.13, the conventional value (arXiv:cond-mat/9604124), which we take at the phonons' root mean square energy", "program": "dft", "known_error": "In our tests on 39 superconductors it gave 0.3 to 5.5 times the measured transition temperature, and typically 1.3 times, on 20 its λ was typically 1.5 times the value inferred from experiment, and a few metals that hardly superconduct, or don't, got transitions of up to 12 K."}, "notes": ["The mesh of phonons stands for a supercell 12 Å wide. The electrons' smearing of 0.4 eV, with which the phonons were calculated, can hide a weak charge-density wave. For the sums over the Fermi surface, the phonons and their coupling were interpolated onto a much denser mesh.", "With an eighth of the points on the mesh for the Fermi surface, λ comes out within 1%. The full mesh's density of states is within 3% of the converged one. The phonons' own mesh wasn't refined. At q = (0, 0, 0.5) and q = (0.5, 0, 0.5) in the reciprocal axes of the cell that is given, where a distortion would double the primitive cell, the phonons are merely interpolated, so an instability there could be missed.", "Spin–orbit coupling is left out, which may matter with Ir and Pt.", "A transition temperature of zero means that none was found down to 0.1 K."], "structure": {"cell": {"a": 7.458, "c": 4.01}, "sites": [["Y", "3f", 0.4048, 0, 0], ["Ir", "1a", 0, 0, 0], ["Pt", "2d", "1/3", "2/3", 0.5], ["Sn", "3g", 0.7453, 0, 0.5]], "relaxed_in": "r²SCAN", "starting_structure": "a calculated one from the Open Quantum Materials Database"}, "values": {"electron_phonon_coupling_lambda": 0.22, "lambda_by_the_element_that_moves": {"Y": 0.07, "Ir": 0.03, "Pt": 0.06, "Sn": 0.07}, "three_lowest_branches_share_of_lambda_percent": 20, "most_strongly_coupled_share_of_the_zone_that_gives_half_of_lambda_percent": 46, "superconducting_temperature_K": 0.0, "superconducting_temperature_at_other_mu_star_K": {"0.10": 0, "0.16": 0}, "superconducting_temperature_anisotropic_K": 0.0, "sommerfeld_coefficient_with_phonon_enhancement_mJ_per_K2_per_mol_of_formula_units": 9.7, "states_of_both_spins_at_fermi_level_per_eV_per_atom": 0.38, "plasma_energy_eV": 3.6, "root_mean_square_fermi_speed_1e6_m_per_s": 0.53, "coupling_weighted_logarithmic_mean_phonon_energy_meV": 13, "coupling_weighted_root_mean_square_phonon_energy_meV": 15, "lambda_times_mean_square_phonon_energy_meV2": 49, "phonon_energy_below_which_half_of_lambda_lies_meV": 14, "highest_phonon_energy_meV": 24}, "ground_state": {"method": "r²SCAN", "program": "dft", "energy_above_hull_meV_per_atom": 0, "magnetic_order": "none"}, "run_times": {"this_property": ["r²SCAN single point, 2 runs (9 atoms): 10 s (54 k-points) and 32 s (637 k-points) on 4 vCPUs (Intel Xeon).", "r²SCAN relaxation (9 atoms, 225 k-points, 8 steps): 59 s on 4 vCPUs (Intel Xeon).", "r²SCAN relaxation (9 atoms, 637 k-points, 7 steps): 24 s on 16 vCPUs (Intel Xeon).", "r²SCAN DFPT electron–phonon coupling with its ground state, Boltzmann resistivity and Eliashberg equations (9 atoms, 324 k-points, 12-point q-mesh, 6,144-point fine k- and q-mesh): 18 min on 60 vCPUs (Intel Xeon).", "Together these used 18 vCPU-hours."]}}